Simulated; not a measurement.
{"formula": "C4H7N3O4S", "space_group": "P2_1/c", "property": "effective masses", "method": {"name": "r²SCAN+rVV10 without spin–orbit coupling or phonons, as the bare bands' conductivity masses, averaged over each edge's carriers at 300 K", "program": "The DFT code and BoltzTraP2 26.3.1"}, "notes": ["A carrier's mass is the harmonic mean over directions.", "The distance to the next band is the least at one k-point, among the states within 0.1 eV of the edge.", "Values are capped at 50 mₑ. A heavier mass is only rough, and the interpolation's noise can make it far too light.", "Coordinates of k are in the reciprocal axes of the conventional cell.", "The remaining notes are on the crystal's structure and ground state.", "In a crystal of molecules, the gap in r²SCAN+rVV10 was typically 35 to 45% narrower than by G₀W₀ in our tests."], "structure": {"cell": {"a": 7.963, "b": 5.025, "c": 18.677, "beta": 112.5}, "sites": [["C", "4e", 0.0409, 0.2124, 0.4226], ["C", "4e", 0.2013, 0.6648, 0.9081], ["C", "4e", 0.2749, 0.0474, 0.5286], ["C", "4e", 0.3084, 0.6579, 0.9854], ["H", "4e", 0.0073, 0.5085, 0.1809], ["H", "4e", 0.1168, 0.479, 0.5729], ["H", "4e", 0.1732, 0.6205, 0.6657], ["H", "4e", 0.212, 0.6898, 0.3674], ["H", "4e", 0.3557, 0.0668, 0.59], ["H", "4e", 0.4131, 0.8033, 0.0126], ["H", "4e", 0.4476, -0.0333, 0.2803], ["O", "4e", 0.1332, 0.104, 0.7731], ["O", "4e", 0.3218, 0.0205, 0.2767], ["O", "4e", 0.3508, 0.0681, 0.7124], ["O", "4e", 0.4575, 0.0829, 0.8536], ["N", "4e", 0.0711, 0.0198, 0.378], ["N", "4e", 0.0907, 0.6128, 0.6088], ["N", "4e", 0.1448, 0.2274, 0.4989], ["S", "4e", 0.3185, 0.1639, 0.7806]], "relaxed_in": "r²SCAN+rVV10", "starting_structure": "a measured one from the Crystallography Open Database"}, "values": {"electron_mass_mₑ": 6.1, "electron_masses_by_direction_mₑ": {"along b": 3.1, "along a": 5.8, "normal to the ab plane": "over 50"}, "electron_density_of_states_mass_mₑ": 7.2, "effective_density_of_conduction_states_at_300_K_per_cm3": 4.8e+20, "conduction_bottom_at": "zone-boundary point k = (0.5, 0.5, 0)", "distance_to_the_next_conduction_band_eV": 0.0, "hole_mass_mₑ": 4.8, "hole_masses_by_direction_mₑ": {"along a": 1.8, "along b": 16, "normal to the ab plane": "over 50"}, "hole_density_of_states_mass_mₑ": 8.7, "effective_density_of_valence_states_at_300_K_per_cm3": 6.4e+20, "valence_top_at": "near k = (0, 0.14, 0)", "distance_to_the_next_valence_band_eV": 0.0}, "ground_state": {"method": "r²SCAN+rVV10", "program": "dft", "energy_above_hull_meV_per_atom": 146, "magnetic_order": "none"}, "notes_on_the_results": {"notes": ["Electrons, whose edge lies at the zone-boundary point k = (0.5, 0.5, 0): 3.14 mₑ along b, 5.83 along a and 5500 normal to the ab plane, with a harmonic mean of 6.12. Their density-of-states mass, with all bands and valleys, is 7.20 mₑ. Two bands meet at the edge, to within 5 meV.", "Holes, whose edge lies at a point near k = (0, 0.14, 0): 1.82 mₑ along a, 15.9 along b and 140 normal to the ab plane, with a harmonic mean of 4.85. Their density-of-states mass, with all bands and valleys, is 8.68 mₑ. At the edge's own wavevector, the next band lies 0.02 eV lower. Among the states within 0.1 eV of the edge, that vertical distance falls to zero.", "The remaining notes are on the crystal's structure and ground state.", "Its volume ends 7% smaller than in the measured structure from which it began. The calculation leaves out thermal and zero-point expansion."], "on_the_method": {"known_error": "We have no test on crystals of molecules or on bands as narrow as its electrons' and holes', whose masses depend strongly on the functional, and whose real carriers often hop as small polarons."}}, "run_times": {"this_property": ["r²SCAN+rVV10 single point with band energies, 6 runs (76 atoms, 18 k-points): from 11 s (bands at 28 k-points) to 4.8 min (bands at 320 k-points) on 16 vCPUs, summing to 7.6 min.", "BoltzTraP2, band interpolation and Boltzmann transport (76 atoms, 8 bands, 314 irreducible k-points): 5 s on 4 vCPUs (Intel Xeon).", "Together these used 2.0 vCPU-hours."]}}